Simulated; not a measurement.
{"formula": "La6RhSb2", "space_group": "P-62m", "property": "relaxed structure and formation energy", "method": {"name": "r²SCAN+rVV10", "program": "dft", "known_error": "On compounds with a large volume per atom in our tests, it missed measured formation enthalpies by 0.06 eV per atom and volumes by 1.7% on average. Its competing phases and elements may have used any of our builds. Put on one zero, their energies agreed within 0.13 meV per atom in nine of ten, but about one magnetic run in fifty ended in another state."}, "notes": ["A learned potential took the relaxation's first steps, and DFT finished it. No distortion of lower symmetry was looked for, except any that an order of spins or orbitals brings, so the crystal may be unstable against one.", "The values with spin–orbit coupling rest on a further run, with no atom moved and the spins started along c. All the others leave it out.", "The hull is built from a list of measured and predicted phases of these elements, in the same method. Most of those were relaxed by a learned potential and then loosely by DFT, which in a few left the potential's cell as it was.", "In our tests the cohesive energies of 22 transition metals missed by 0.4 eV per atom on average, and a compound carries its elements' errors in proportion.", "The states at the Fermi level are averaged over about 0.1 eV.", "A label such as La1 counts that element's sites, in the structure's order.", "The formation energy is relative to double hcp La, fcc Rh and rhombohedral Sb.", "Our list of phases has no other structure of this formula, so none was compared.", "r²SCAN+rVV10 can give a metal moments that are too large, or that the real one lacks, and can choose the wrong order."], "caution": "Some of these results are doubtful; see the notes after them.", "values": {"formation_energy_eV_per_atom": -0.888, "energy_above_hull_meV_per_atom": 42, "cohesive_energy_eV_per_atom": 4.98, "band_gap_eV": 0.0, "states_at_fermi_level_per_eV_per_atom": 0.91, "unenhanced_sommerfeld_coefficient_mJ_per_K2_per_mol_of_atoms": 2.15, "density_g_per_cm3": 7.04, "volume_Å3_per_atom": 30.91, "magnetic_order": "ferromagnetic", "kind_of_order_is_decided_in_this_method": false, "net_moment_μB_per_formula_unit": 1.55, "formation_energy_with_spin_orbit_eV_per_atom": -0.889, "band_gap_with_spin_orbit_eV": 0.0, "states_at_fermi_level_with_spin_orbit_per_eV_per_atom": 0.9, "dimensions_of_bonding": 3, "is_polar": false, "nearest_neighbours_Å": {"La–Rh": 2.96, "La–Sb": 3.37}, "neighbours": {"La1": "4 Sb at 3.37 Å, 1 Rh at 3.61 Å and 6 La (2 at 3.70 and 4 at 3.78 Å)", "La2": "2 Rh at 2.96 Å (91° apart), 2 Sb at 3.40 Å and 8 La (2 at 3.61, 2 at 3.70 and 4 at 3.78 Å)", "Rh": "9 La (6 at 2.96 and 3 at 3.61 Å)", "Sb": "9 La (6 at 3.37 and 3 at 3.40 Å)"}, "lowest_mixture_of_other_formulas": [{"formula": "La2Sb", "space_group": "I4/mmm", "share_of_atoms": 0.5, "formation_energy_eV_per_atom": -1.091, "structure_is_from": "the Materials Project"}, {"formula": "La7Rh3", "space_group": "P6_3mc", "share_of_atoms": 0.278, "formation_energy_eV_per_atom": -0.552, "structure_is_from": "the Materials Project"}, {"formula": "La5RhSb2", "space_group": "Pnma", "share_of_atoms": 0.222, "formation_energy_eV_per_atom": -1.038, "structure_is_from": "Alexandria"}], "energy_above_that_mixture_meV_per_atom": 42}, "structure": {"cell": {"a": 8.734, "c": 4.211}, "sites": [["La", "3f", 0.4131, 0, 0], ["La", "3g", 0.7613, 0, 0.5], ["Rh", "1a", 0, 0, 0], ["Sb", "2d", "1/3", "2/3", 0.5]], "relaxed_in": "r²SCAN+rVV10", "before_relaxation": {"source": "a calculated one from the Alexandria database", "space_group": "P-62m", "cell": {"a": 8.761, "c": 4.191}, "sites": [["La", "3f", 0.4135, 0, 0], ["La", "3g", 0.7581, 0, 0.5], ["Rh", "1a", 0, 0, 0], ["Sb", "2d", "1/3", "2/3", 0.5]]}}, "notes_on_the_results": {"notes": ["The relaxed crystal is itself among the listed phases, one from Alexandria.", "The magnetic order is undecided, since the runs disagree on how the lowest states rank.", "In its magnetic order, a distortion strains the crystal by up to 0.5% and shifts atoms by up to 0.06 Å, which is averaged out in the structure that is given."]}, "run_times": {"relaxation_and_ground_state": ["The learned potential PET-MAD, first guess at the structure, which DFT may not use (9 atoms): 13 s on 4 vCPUs (AMD EPYC).", "r²SCAN+rVV10 single point, 4 runs (9 atoms): from 15 s (144 k-points, light settings) to 53 s (54 k-points, spin-polarised) on 4 vCPUs (AMD EPYC), summing to 2.7 min.", "r²SCAN+rVV10 single point, 7 runs (spin-polarised): from 25 s (9 atoms, 144 k-points, light settings) to 2.7 min (18 atoms, 80 k-points, light settings) on 16 vCPUs (AMD EPYC), summing to 9.5 min.", "r²SCAN+rVV10 relaxation, 4 runs (9 atoms, spin-polarised): from 47 s (225 k-points, 5 steps) to 1.9 min (144 k-points, 6 steps) on 16 vCPUs (AMD EPYC), summing to 6.3 min.", "r²SCAN+rVV10 single point with band energies (9 atoms, 360 k-points, bands at 160 k-points, spin-polarised): 1.7 min on 16 vCPUs (AMD EPYC).", "r²SCAN+rVV10 single point with density of states (9 atoms, 64 k-points, 512-point k-mesh for the density of states, spin-polarised): 53 s on 16 vCPUs (AMD EPYC).", "r²SCAN+rVV10+SOC single point with density of states (9 atoms, 64 k-points, 512-point k-mesh for the density of states): 3.3 min on 16 vCPUs (Intel Xeon).", "Together these used 6.0 vCPU-hours."]}}